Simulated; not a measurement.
{"formula": "Eu2SiSe4", "space_group": "P2_1/m", "property": "Bader charges", "method": {"name": "r²SCAN+rVV10, with Bader's analysis of the density", "program": "our DFT code", "known_error": "In our tests on over 100 crystals, our DFT code's and VASP's mean charges of an element differed by 0.01 e in the median, and by about 0.3 e at most, in perchlorates, where our DFT code's match a calculation with all the electrons."}, "notes": ["A Bader charge is not an oxidation state: in a salt it's usually smaller, and in an alloy it also counts how the atoms share the space.", "Our own script averages the atoms' charges, and gives any maximum of the density on a bond between two like atoms of a non-metal or metalloid to those atoms.", "The remaining notes are on the crystal's structure and ground state.", "r²SCAN can make the volume of a compound of divalent Eu 5% too small.", "r²SCAN puts europium's filled 4f states too high, so the real gap may be much wider than r²SCAN's.", "r²SCAN+rVV10 can choose the wrong magnetic order, or give one to a crystal that really has none."], "caution": "The crystal's structure or ground state is in some doubt; see the notes after the results.", "structure": {"cell": {"a": 6.822, "b": 6.859, "c": 8.308, "beta": 107.9}, "sites": [["Eu", "2e", 0.2262, 0.25, 0.0553], ["Eu", "2e", 0.2614, 0.25, 0.5662], ["Si", "2e", 0.7759, 0.25, 0.1984], ["Se", "2e", 0.5867, 0.25, 0.3806], ["Se", "2e", 0.6006, 0.25, 0.9188], ["Se", "4f", 0.0022, 0.0046, 0.7414]], "relaxed_in": "r²SCAN+rVV10", "starting_structure": "a calculated one from the Open Quantum Materials Database"}, "values": {"mean_charges_e": {"Eu": 1.48, "Si": 2.25, "Se": -1.3}, "mean_basin_volumes_Å3": {"Eu": 21.0, "Si": 7.8, "Se": 33.8}}, "ground_state": {"method": "r²SCAN+rVV10", "program": "our DFT code", "energy_above_hull_meV_per_atom": 60, "magnetic_order": "ferromagnetic", "kind_of_order_is_decided_in_this_method": false}, "notes_on_the_results": {"notes": ["The remaining notes are on the crystal's structure and ground state.", "Learned potentials relaxed some other structures of this formula and put them higher, and DFT didn't calculate them, so one may still be lower.", "The magnetic order is undecided, since the lowest states are too close to rank with confidence.", "The gap depends on the order: in r²SCAN+rVV10 and on the same k-points, another state, with opposed spins and no net moment, has a gap that is 0.18 eV wider."]}, "run_times": {"this_property": ["Our DFT code, r²SCAN+rVV10 single point with Bader charges (14 atoms, 120 k-points, spin-polarised): 77 s on 16 vCPUs (Intel Xeon)."]}}